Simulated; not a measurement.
{"formula": "CdIn4P4Se", "space_group": "R3m", "property": "point defect", "of": {"defect": "P on Se's site"}, "method": {"name": "r²SCAN+rVV10 supercell at one k-point, searched from several starting structures in PBEsol, corrected for its size, and set against HSE06's band edges", "program": "VASP 6.6.1, with our DFT code for the band edges and the permittivity, and pydefect 0.10.1 for the correction"}, "notes": ["Charges from +1 to −1 were calculated, in a supercell of 70 atoms whose images lie 11.1 Å apart. There, at one mean-value k-point, away from Γ, VASP relaxed ten defect structures with PBEsol, and then, with r²SCAN+rVV10, the best at each charge that the defect held. A relaxation stops, often at its first step in the second functional, once it is predicted to gain under 4 meV more in the first or 8 meV in the second, and that gain is counted. One that runs out of steps may have up to 50 meV left. The size correction (after Kumagai and Oba) uses a static permittivity of 12.1 to 12.2 by axis.", "Only the nearest neighbours are listed, so longer bonds may be left out."], "caution": "The crystal's structure or ground state is in some doubt; see the notes after the results.", "values": {"host_band_gap_eV": 1.25, "stable_charges": [0, -1], "transition_levels": [{"charges": "0/-1", "above_valence_band_eV": 0.06, "below_conduction_band_eV": 1.19, "kind": "shallow acceptor"}], "formation_energy_with_fermi_level_at_valence_band_top_eV": {"+1": 1.56, "0": 1.02, "-1": 1.07}, "formation_energy_with_fermi_level_in_mid_gap_eV": 0.45, "growth_for_these_energies": {"favours_the_defect": "most", "chemical_potentials_from_elements_at_0_K_eV": {"P": -0.24, "Se": -1.41}, "in_equilibrium_with": ["the phases into which the crystal would decompose, in its place", "solid CdSe from the Materials Project", "solid CdP₂ from the Materials Project", "solid Cd₃P₂ from the Materials Project"]}, "opposite_growth": {"chemical_potentials_from_elements_at_0_K_eV": {"P": -0.7, "Se": -1.31}, "in_equilibrium_with": ["the phases into which the crystal would decompose, in its place", "solid InP from the Materials Project", "solid InSe from the Materials Project"], "adds_to_formation_energy_eV": 0.56}}, "structure": {"cell": {"a": 4.178, "c": 51.618}, "sites": [["Cd", "3a", 0, 0, 0], ["In", "3a", 0, 0, 0.1957], ["In", "3a", 0, 0, 0.3977], ["In", "3a", 0, 0, 0.5945], ["In", "3a", 0, 0, 0.7967], ["P", "3a", 0, 0, 0.0484], ["P", "3a", 0, 0, 0.2455], ["P", "3a", 0, 0, 0.4475], ["P", "3a", 0, 0, 0.8464], ["Se", "3a", 0, 0, 0.645]], "relaxed_in": "r²SCAN+rVV10", "starting_structure": "a calculated one, made by putting other elements into a structure from the Materials Project or the Crystallography Open Database and relaxing it with the learned potential PET-OMat"}, "ground_state": {"method": "r²SCAN+rVV10", "program": "our DFT code", "energy_above_hull_meV_per_atom": 11, "magnetic_order": "none"}, "notes_on_the_results": {"notes": ["Aligned by the mean electrostatic potential, HSE06's valence-band top lies 0.22 eV below r²SCAN+rVV10's, and its conduction-band bottom 0.13 eV above r²SCAN+rVV10's, whose gap is 0.89 eV with the supercell's settings. Unless it is said below, a deep level stays put while those edges move, so its depth changes by that edge's shift.", "The level (0/−1) is shallow: no deeper state of its hole was found by a search that began in PBEsol, and a hydrogen-like model with a calculated band mass of 0.61 free-electron masses binds it by roughly 0.056 eV. No positive state was found to be stable in the gap (though the crossing (+1/−1) lies only 0.24 eV inside the valence band).", "At a charge of −1, it has 1 In at 2.47 Å and 3 Cd at 2.49 Å, where Se had 1 In at 2.61 Å and 3 Cd at 2.66 Å.", "At a charge of +1 it or the atoms near it can rearrange, but the best such structure that was found misses being stable by 0.55 eV where it comes nearest: it has 1 Se at 2.39 Å, 2 Cd at 2.56 Å and 1 In at 2.56 Å, where Se had 1 In at 2.61 Å and 3 Cd at 2.66 Å (of which 1 Cd is now 3.54 Å away), and lies 0.8 Å off the site, and one Se atom has moved 1.0 Å towards the defect's site.", "These energies put the crystal 11 meV per atom above its competing phases of other formulas, which is within the functional's error, so it is taken as level with them, which narrows the chemical potentials' range or fixes them.", "With the Fermi level less than 0.18 eV below the conduction-band bottom its energy is below zero, so it would form until it had pushed the Fermi level back.", "The remaining notes are on the crystal's structure and ground state.", "At its size, the gap in r²SCAN+rVV10 is typically 20 to 40% too narrow, by our tests, and can be under half the real one."], "on_the_method": {"known_error": "This sort of defect wasn't checked systematically, but donors' levels deeper than 0.1 eV were 0.4 eV from measured ones on average, and anion vacancies' 0.6 eV; formation energies were 0.5 eV off for Schottky and Frenkel pairs, nearly all in halides, and a like calculation of neutral oxygen vacancies was 0.8 eV off."}}, "run_times": {"this_property": ["Our DFT code, r²SCAN single point, 2 runs (10 atoms): 10 s (49 k-points) and 15 s (196 k-points) on 4 vCPUs.", "Our DFT code, r²SCAN single point with band energies, 2 runs (10 atoms, 121 k-points): 14 s (bands at 3 k-points) and 24 s (bands at 72 k-points) on 4 vCPUs (AMD EPYC).", "Our DFT code, HSE06 single point with band energies (10 atoms, 100 k-points, bands at 1 k-point): 2.1 min on 16 vCPUs (AMD EPYC).", "Our DFT code, r²SCAN single point with band energies (10 atoms, 100 k-points, bands at 4 k-points): 13 s on 4 vCPUs (AMD EPYC).", "Our DFT code, r²SCAN DFPT Γ-point phonons, permittivity and Born charges with their ground state (10 atoms, 121 k-points, 484-point k-mesh for the density and further k-points of its own for the field's response): 2.1 min on 16 vCPUs (AMD EPYC).", "pydefect, finite-size charge corrections, 9 runs: 2 to 4 s each on 4 vCPUs (AMD EPYC), summing to 26 s.", "Its runs, timed or not, include those on the perfect crystal, and any on an element, but not those behind its hull of competing phases."]}}